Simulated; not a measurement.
{"formula": "La8Al2Sn", "space_group": "Immm", "property": "plasma frequency and Fermi velocity", "method": {"name": "r²SCAN", "program": "The DFT code and BoltzTraP2 26.3.1", "known_error": "In our tests on 28 metals, its plasma frequencies missed the measured ones by 13% in the median and were mostly too high, most of all in the magnets Fe and FeSn, at 1.7 and 2.6 times the measured."}, "notes": ["BoltzTraP2 interpolated the bands from 1874 irreducible k-points. The sums over the Fermi surface are at 300 K, without spin–orbit coupling. The plasma frequency is Drude's, unscreened. All electrons are taken to have one mean free path λ, which isn't calculated. Correlations that make electrons heavier are left out."], "structure": {"cell": {"a": 5.096, "b": 8.779, "c": 15.702}, "sites": [["La", "4g", 0, 0.3287, 0], ["La", "4i", 0, 0, 0.1474], ["La", "8l", 0, 0.2254, 0.3445], ["Al", "4j", 0.5, 0, 0.306], ["Sn", "2b", 0, 0.5, 0.5]], "relaxed_in": "r²SCAN", "starting_structure": "a calculated one from the Alexandria database"}, "values": {"plasma_frequency_eV": 2.31, "rms_fermi_velocity_1e5_m_per_s": 2.49, "resistivity_times_mean_free_path_1e-16_ohm_m2": 25.2, "lowest_plasma_frequency_eV": 2.27, "highest_plasma_frequency_eV": 2.34, "resistivity_times_mean_free_path_along_best_axis_1e-16_ohm_m2": 24.8, "resistivity_times_mean_free_path_along_worst_axis_1e-16_ohm_m2": 25.4}, "ground_state": {"method": "r²SCAN", "program": "dft", "energy_above_hull_meV_per_atom": 86, "magnetic_order": "none"}, "notes_on_the_results": {"notes": ["The plasma frequency is 2.34 eV along a, 2.31 along c and 2.27 along b, with a root mean square of 2.31. On their own k-mesh, these sums have 1.05 states per eV and atom at the Fermi level.", "The resistivity times λ is 24.8 × 10⁻¹⁶ Ω m² along a, 25.3 along c and 25.4 along b, with a harmonic mean of 25.2."]}, "run_times": {"this_property": ["r²SCAN single point with band energies, 10 runs (11 atoms, 135 k-points): from 15 s (bands at 112 k-points) to 69 s (bands at 937 k-points) on 16 vCPUs, summing to 5.4 min.", "BoltzTraP2, band interpolation and Boltzmann transport, 5 runs (11 atoms, 10 bands): from 4 s (50 irreducible k-points) to 27 s (1,874 irreducible k-points) on 4 vCPUs (AMD EPYC), summing to 46 s.", "Together these used 90 vCPU-minutes."]}}